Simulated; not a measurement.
{"formula": "CoRe2O8·4H2O", "space_group": "P-1", "property": "band gap", "method": {"name": "HSE06, without phonons or spin–orbit coupling, but for the values that name the coupling", "program": "dft", "known_error": "In our tests on 44 magnetic insulators of 3d metals, HSE06 missed the measured gap, mostly an edge of absorption, by 0.7 eV on average, and was usually too wide."}, "notes": ["HSE06's band edges were sought on its k-mesh, at points where the ground state's bands lie at or near their edges, and where its own levels pointed to a narrower gap. So a place that symmetry doesn't fix is usually taken from those bands, and is only rough.", "Excitations within a partly filled d shell can absorb light far below this gap.", "That is with the moments along c, and is only an estimate, since a magnet's band edges may be other states in the two methods.", "Coordinates of k are in the reciprocal axes of the conventional cell.", "The remaining notes are on the crystal's structure and ground state.", "r²SCAN+U+rVV10 can choose the wrong magnetic order, or give one to a crystal that really has none."], "caution": "The crystal's structure or ground state is in some doubt; see the notes after the results.", "values": {"band_gap_eV": 3.94, "gap_type": "direct", "valence_top_at": "near k = (0.37, 0.09, −0.25)", "conduction_bottom_at": "near k = (0.37, 0.09, −0.25)", "least_direct_gap_eV": 3.94, "band_gap_with_spin_orbit_eV": 3.91, "sizes_of_the_largest_moments_within_atomic_spheres_μB": {"Co": 2.64}}, "structure": {"cell": {"a": 6.842, "b": 6.263, "c": 6.992, "alpha": 65.76, "beta": 70.64, "gamma": 71.7}, "sites": [["Co", "1a", 0, 0, 0], ["Re", "2i", 0.4283, 0.6706, 0.709], ["O", "2i", 0.0215, 0.3389, 0.776], ["O", "2i", 0.1358, 0.0799, 0.1779], ["O", "2i", 0.2968, 0.8986, 0.814], ["O", "2i", 0.3053, 0.3158, 0.3866], ["O", "2i", 0.3251, 0.7148, 0.4985], ["O", "2i", 0.3946, 0.3994, 0.9079], ["H", "2i", 0.1294, 0.3347, 0.6442], ["H", "2i", 0.0988, 0.5356, 0.2677], ["H", "2i", 0.1988, -0.045, 0.2935], ["H", "2i", 0.2369, 0.1834, 0.0883]], "relaxed_in": "r²SCAN+U+rVV10 (U = 2.3 eV on Co)", "starting_structure": "a calculated one from the Materials Project"}, "ground_state": {"method": "r²SCAN+U+rVV10", "program": "dft", "energy_above_hull_meV_per_atom": 0, "band_gap_eV": 3.16, "band_gap_with_spin_orbit_eV": 3.12, "magnetic_order": "ferromagnetic", "kind_of_order_is_decided_in_this_method": false}, "notes_on_the_results": {"notes": ["Both edges belong to the minority spin.", "The valence bands are as high at the zone-boundary point k = (0.5, 0, 0), to within 0.01 eV.", "The conduction bands are as low at the zone-boundary point k = (0, 0, 0.5), to within 0.01 eV.", "The gap with spin–orbit coupling is HSE06's, less the 0.03 eV that the coupling takes from the gap in r²SCAN+U+rVV10 on this structure.", "The remaining notes are on the crystal's structure and ground state.", "The magnetic order is undecided, since the lowest states are too close to rank with confidence."]}, "run_times": {"this_property": ["HSE06 single point with band energies (23 atoms, 3×3×3 k-mesh, bands at 10 k-points, spin-polarised): 65 s on 16 vCPUs (AMD EPYC)."]}}